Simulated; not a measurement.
{"formula": "Nb15Mo", "space_group": "Cmmm", "property": "electric field gradients and quadrupole couplings", "method": {"name": "r²SCAN", "program": "dft", "known_error": "In our tests on 74 crystals, 83 quadrupole couplings of various elements lay typically 10% from the measured ones, and within 25% four times in five, though small ones can be far off."}, "caution": "Some of these results are doubtful; see the notes after them.", "values": {"sites": null}, "structure": {"cell": {"a": 6.582, "b": 9.315, "c": 9.313}, "sites": [["Nb", "2a", 0, 0, 0], ["Nb", "2b", 0.5, 0, 0], ["Nb", "2c", 0.5, 0, 0.5], ["Nb", "4e", 0.25, 0.25, 0], ["Nb", "4f", 0.25, 0.25, 0.5], ["Nb", "8n", 0, 0.2511, 0.2486], ["Nb", "8o", 0.2463, 0, 0.2564], ["Mo", "2d", 0, 0, 0.5]], "relaxed_in": "r²SCAN", "starting_structure": "a guess, made by putting other elements into another crystal's structure, and relaxing or resizing it with learned potentials"}, "ground_state": {"method": "r²SCAN", "program": "dft", "energy_above_hull_meV_per_atom": 6, "magnetic_order": "none"}, "notes_on_the_results": {"notes": ["The gradients are for atoms at rest. Vzz is the tensor's principal value of largest size, in 10²¹ V/m², and η its asymmetry. C_Q is the size of eQVzz/h, for ⁹³Nb, which has spin 9/2 and Q = −320 mb (Stone, IAEA, INDC(NDS)-0833, 2021). A site's number counts its element's sites in the structure's order. None is given as a value, since a gradient at Nb didn't settle.", "The gradient at Nb1 didn't settle, since its Vzz of about −0.84 changes by 0.22 on a coarser mesh of k-points.", "The gradient at Nb2 didn't settle, since its Vzz of about +0.63 changes by 0.20 on a coarser mesh of k-points.", "At Nb3, Vzz = +1.35 along c and η = 0.30, so ⁹³Nb has C_Q = 10.4 MHz and its highest NQR line at 1.72 MHz. A coarser mesh of k-points changes it by 14%.", "At Nb4, Vzz = −0.55 along a and η = 0.46, so ⁹³Nb has C_Q = 4.28 MHz and its highest NQR line at 0.701 MHz. A coarser mesh of k-points changes it by 20%.", "At Nb5, Vzz = −2.73 towards a neighbouring Mo and η = 0.03, so ⁹³Nb has C_Q = 21.1 MHz and its highest NQR line at 3.52 MHz. A coarser mesh of k-points changes it by 6%.", "The gradient at Nb6 didn't settle, since its Vzz of about +0.14 changes by 0.13 on a coarser mesh of k-points.", "At Nb7, Vzz = −1.37 along its bonds to Mo and Nb and η = 0.13, so ⁹³Nb has C_Q = 10.6 MHz and its highest NQR line at 1.76 MHz. A coarser mesh of k-points changes it by 6%.", "By Löwdin's projections, Nb3's d orbitals hold 4.37 electrons, and dxy + dx²−y² − (dxz + dyz)/2 − dz² is −0.02, with z along the axis of Vzz; Nb5's d orbitals hold 4.30 electrons, and dxy + dx²−y² − (dxz + dyz)/2 − dz² is +0.06, with z along the axis of Vzz; Nb7's d orbitals hold 4.33 electrons, and dxy + dx²−y² − (dxz + dyz)/2 − dz² is +0.04, with z along the axis of Vzz. These counts move charge from anions to cations, so they compare only between sites with like neighbours, and to about 0.03 electron. A positive imbalance makes Vzz more positive, but uneven p orbitals, which aren't counted, often outweigh it.", "Vzz at other sites: Mo +0.85. Vzz at Mo is unsure, since it changes much with the k-points.", "At another element's site that isn't called unsure, a coarser mesh of k-points may change the gradient by up to a quarter, or by 0.04 × 10²¹ V/m² where it is small."]}, "run_times": {"this_property": ["r²SCAN single point with electric field gradients, 2 runs (16 atoms): 15 s (360 k-points) and 22 s (847 k-points) on 16 vCPUs (AMD EPYC).", "r²SCAN single point (16 atoms, 800 k-points): 45 s on 16 vCPUs (AMD EPYC).", "Together these used 22 vCPU-minutes."]}}